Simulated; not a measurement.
{"formula": "CrFe3", "space_group": "Immm", "property": "magnetic ground state among collinear orders", "method": {"name": "r²SCAN", "program": "dft", "known_error": "On metals of V to Ni other than oxides and halides in our tests, it told rightly whether a magnet has a net moment or is an antiferromagnet in 82 of 96, made strong magnets' net moments 14% too large on average, and gave moments to 13 of 22 that have no magnetic order. Its competing phases and elements may have used any of our builds. Put on one zero, their energies agreed within 0.13 meV per atom in nine of ten, but about one magnetic run in fifty ended in another state."}, "notes": ["The moments are spins alone, and a site's is that within a sphere whose radius is about 0.4 of its atom's shortest bond.", "A label such as Fe1 counts that element's sites, in the structure's order.", "Moments that are too large can reverse the polarisation's sign, as they do in iron.", "r²SCAN puts the magnetic metals Cr, Fe and Co too low in energy beside many of their compounds, so one that has been made can seem unstable, most of all where that element is among its competing phases.", "In our tests r²SCAN made most magnetic metals' net moments too large, a few by over half. A weak moment can be several times too large, and even a large one may not be real."], "caution": "Some of these results are doubtful; see the notes after them.", "values": {"magnetic_order": "ferrimagnetic", "kind_of_order_is_decided_in_this_method": true, "net_moment_μB_per_formula_unit": 5.45, "magnetisation_T": 1.34, "site_moments_μB": {"Cr": -2.09, "Fe1": 2.68, "Fe2": 2.66}, "spin_polarisation_at_fermi_level_percent": -19, "list_of_orders": [{"order": "the ground state's order (spins opposed in none of the Fe1–Fe2 pairs at 2.47 Å, all of the Cr–Fe1 pairs at 2.48 Å and none of the Fe2–Fe2 pairs at 2.48 Å)", "energy_meV_per_magnetic_atom": 0}, {"order": "spins opposed in half of the Fe1–Fe2 pairs at 2.47 Å, half of the Cr–Fe1 pairs at 2.48 Å, half of the Fe2–Fe2 pairs at 2.48 Å and none at 4.00 Å", "energy_meV_per_magnetic_atom": 246}, {"order": "spins opposed in all of the Fe1–Fe2 pairs at 2.47 Å, none of the Cr–Fe1 pairs at 2.48 Å and none of the Fe2–Fe2 pairs at 2.48 Å", "energy_meV_per_magnetic_atom": 248}]}, "structure": {"cell": {"a": 2.917, "b": 4.012, "c": 8.078}, "sites": [["Cr", "2a", 0, 0, 0], ["Fe", "2c", 0.5, 0.5, 0], ["Fe", "4j", 0.5, 0, 0.2526]], "relaxed_in": "r²SCAN", "starting_structure": "a calculated one from the Alexandria database"}, "ground_state": {"method": "r²SCAN", "program": "dft", "energy_above_hull_meV_per_atom": 122}, "notes_on_the_results": {"notes": ["By their coarse meshes of k-points, the list's energies can be several meV off.", "The polarisation is averaged over about 0.1 eV, and is negative since it favours the minority spin.", "Spins are opposed in all of the Cr–Fe1 pairs at 2.48 Å and in none of the Fe2–Fe2 pairs at 2.48 Å.", "This is the lowest state found from 20 collinear starts. The list's distances and energies, per Cr or Fe atom, are from rougher runs with fewer k-points, on the structure relaxed from parallel spins. Some spins of a parallel start turned over by themselves, so there is no relaxed parallel state to compare with. The list leaves out further states, from +248 up."]}}